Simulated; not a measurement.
{"formula": "Ba2LaTaO6", "space_group": "C2/m", "property": "doping limits", "method": {"name": "r²SCAN supercells of the charged native defects, at one k-point, corrected for their size, and set against HSE06's band edges", "program": "VASP 6.6.1, with our DFT code for the band edges and the permittivity, and pydefect 0.10.1 for the correction", "known_error": "Where two crystals' limits differed by 0.75 eV or more, the one with the lower value had reached the higher measured carrier density in 26 of 26 p-type pairs, mostly against three oxides, and 36 of 47 n-type ones, and in wide gaps the limits can be too hopeful by 0.7 eV or more."}, "notes": ["The limits are from vacancies of Ba, La, Ta and O; interstitial Ba, La, Ta and O; the antisites O on Ba, O on La, O on Ta, Ba on O, La on O, La on Ba, Ta on O, Ta on Ba, Ta on La, Ba on La and La on Ta. Net charges are in brackets, with any spin. With its electrons paired, each is taken at its usual charges, or, if it has none, at growing charges of both signs, up to one that is too great for it, and beyond 4 only as far as its ions' full charges lead. Unpaired electrons are tried where one of those states has a level for them. A listed state needn't be the defect's stable one anywhere in the gap, and at a high charge may include carriers that the host traps beside it. The supercell has 60 atoms, and its images lie 10.5 Å apart. There, at one mean-value k-point, away from Γ, VASP relaxed 114 defect structures with PBEsol, and then, with r²SCAN, each defect's best at each charge that it held. A relaxation stops, often at its first step in the second functional, once it is predicted to gain under 4 meV more in the first or 8 meV in the second, and that gain is counted. One that runs out of steps may have up to 50 meV left. The size correction (after Kumagai and Oba) uses a static permittivity of 30 to 48 by axis.", "A limit is the Fermi level at which the first of these native defects costs nothing, and says nothing of whether a dopant dissolves or is shallow.", "The remaining notes are on the crystal's structure and ground state.", "In a wide-gap oxide of Ti, V, Nb, Ta, Mo or W, the gap in r²SCAN is typically 0 to 15% below the measured edge of absorption, by our tests."], "values": {"host_band_gap_eV": 5.1, "p_type_limit_above_valence_band_eV": 1.52, "n_type_limit_below_conduction_band_eV": 0.26, "growth_for_these_limits": "the best for each doping"}, "structure": {"cell": {"a": 10.533, "b": 6.094, "c": 6.169, "beta": 125.14}, "sites": [["Ba", "4i", 0.2479, 0, 0.7412], ["La", "2a", 0, 0, 0], ["Ta", "2d", 0, 0.5, 0.5], ["O", "4i", 0.2738, 0, 0.2023], ["O", "8j", 0.0394, 0.269, 0.3145]], "relaxed_in": "r²SCAN", "starting_structure": "a calculated one from the Materials Project"}, "ground_state": {"method": "r²SCAN", "program": "our DFT code", "energy_above_hull_meV_per_atom": 0, "magnetic_order": "none"}, "notes_on_the_results": {"notes": ["Aligned by the mean electrostatic potential, HSE06's valence-band top lies 0.72 eV below r²SCAN's, and its conduction-band bottom 0.24 eV above r²SCAN's, whose gap is 4.14 eV with the supercell's settings. These values leave out spin–orbit coupling, which hardly changes the ground state's gap. HSE06 can make a gap this wide too narrow, and both limits too hopeful. In our tests the limits were up to 0.7 eV too hopeful in main-group oxides and nitrides, and the gaps fell shortest in salts, while those of titanates and a tantalate were about right. The chemical potentials are bounded by the crystal's competing phases, calculated in our DFT code with r²SCAN at 0 K, and by O₂ at 1000 K and 1 bar, with free energies from CODATA and the NIST-JANAF tables. Any lower form of its own formula is ignored.", "p-type limit: 1.52 eV, counted from the valence-band top into the gap. With the Fermi level there, Ta on La (2+) costs nothing. This is in the growth that favours p-type doping most, with chemical potentials, counted from the elements at 0 K, of −4.42 eV for Ba, −7.60 eV for La, −10.72 eV for Ta and −1.10 eV for O, in equilibrium with O₂ gas at 1000 K and 1 bar, solid BaO from the Materials Project and solid BaLa₂O₄ from the Materials Project.", "In that growth, with the Fermi level at the valence-band top, the formation energies, in the order in which the donors would pin it, are −3.04 eV for Ta on La (2+), −4.05 eV for Ta on La (3+, spin 1/2), −2.41 eV for the O vacancy (2+), −0.98 eV for La on Ba (+), −0.95 eV for Ta on Ba (3+), −0.26 eV for Ba on O (4+), −0.17 eV for interstitial Ta (5+), 0.80 eV for interstitial La (3+), 2.68 eV for interstitial Ta (4+, spin 1/2), 2.51 eV for interstitial Ba (2+), 1.28 eV for the O vacancy (+, spin 1/2), 3.88 eV for Ba on O (3+, spin 1/2), 3.52 eV for Ta on Ba (2+, spin 1/2), 5.07 eV for interstitial La (2+, spin 1/2), 5.34 eV for O on Ta (2+, spin 3/2), 8.43 eV for O on Ta (3+), 7.95 eV for Ba on O (2+), 4.10 eV for O on Ba (+, spin 1/2), 4.31 eV for O on La (+), 10.58 eV for La on O (2+, spin 1/2), 6.40 eV for O on Ta (+, spin 1), 6.87 eV for interstitial Ba (+, spin 1/2), 14.18 eV for Ta on O (2+, spin 1/2), 11.91 eV for Ba on O (+, spin 1/2), 14.58 eV for La on O (+) and 18.36 eV for Ta on O (+). Where a defect costs more at a greater charge, by these energies it never takes that charge with the Fermi level in the gap. For a lower form of interstitial Ba (2+), a lower form of interstitial La (3+), a lower form of Ba on O (2+), a lower form of Ba on O (4+), La on O (3+), La on O (5+), Ta on O (3+), Ta on O (5+) and Ta on O (7+) there is only a rough estimate from PBEsol, by which each would pin the Fermi level later. Ta on La (2+) has 6 O at 2.02 to 2.05 Å, where La had 6 O at 2.39 Å.", "n-type limit: 0.26 eV, counted from the conduction-band bottom into the gap. With the Fermi level there, the La vacancy (3−) costs nothing. By HSE06's edges that is too near the edge to tell whether n-type doping is hindered. This is in the growth that favours n-type doping most, with chemical potentials, counted from the elements at 0 K, of −0.13 eV for Ba, −1.17 eV for La, 0.00 eV for Ta and −5.39 eV for O, in equilibrium with elemental Ta, solid BaO from the Materials Project and solid BaLa₂O₄ from the Materials Project.", "In that growth, with the Fermi level at the conduction-band bottom, the formation energies, in the order in which the acceptors would pin it, are −0.78 eV for the La vacancy (3−), −0.24 eV for La on Ta (2−), −0.07 eV for the Ba vacancy (2−), −0.01 eV for Ba on La (−), 0.60 eV for O on Ba (4−), 1.90 eV for the Ta vacancy (5−), 0.83 eV for interstitial O (2−), 3.26 eV for O on Ba (3−, spin 1/2), 4.99 eV for the Ta vacancy (4−, spin 1/2), 8.62 eV for O on Ta (5−), 5.65 eV for O on La (3−), 4.21 eV for the La vacancy (2−, spin 1/2), 6.80 eV for Ta on O (3−), 6.94 eV for La on O (3−), 10.65 eV for O on Ta (4−, spin 1/2), 5.67 eV for O on Ba (2−), 6.40 eV for Ta on O (2−, spin 1/2), 3.51 eV for La on Ta (−, spin 1/2), 3.55 eV for interstitial O (−, spin 1/2), 7.24 eV for Ba on O (2−), 8.73 eV for O on La (2−, spin 1/2), 13.27 eV for O on Ta (3−), 7.35 eV for Ta on O (−), 7.35 eV for La on O (−), 7.39 eV for Ba on O (−, spin 1/2), 15.80 eV for O on Ta (2−, spin 1/2), 12.46 eV for O on La (−) and 19.15 eV for O on Ta (−, spin 1). Where a defect costs more at a greater charge, by these energies it never takes that charge with the Fermi level in the gap. For O on La (5−), a lower form of O on Ta (5−), O on Ta (7−), a lower form of Ba on O (2−), La on O (2−), a lower form of Ta on O (−) and a lower form of Ta on O (3−) there is only a rough estimate from PBEsol, by which each would pin the Fermi level later. Around the La vacancy (3−), its 6 nearest O (at first 2.39 Å away) move about 0.1 Å outwards.", "Interstitial Ba (3+), O on Ba (2+), O on La (3+) and O on La (2+) are left out, since each doesn't hold that charge here, and takes electrons from the valence band or from distant atoms. Ba on O (4−) is left out, since it doesn't hold that charge here, and gives electrons to the conduction band or to distant atoms. Whether a defect holds a charge was tested only in PBEsol or r²SCAN, so a state that is left out might be held with the Fermi level between r²SCAN's band edge and HSE06's. A hole or an electron in a wide orbital that is made of a band's own states is taken to move with that band's edge from r²SCAN to HSE06. The formation energies above include that change, which is 2.87 eV for O on Ta (3+) and 0.72 eV for the La vacancy (2−, spin 1/2)."]}, "run_times": {"this_property": ["Our DFT code, r²SCAN single point (10 atoms, 60 k-points): 7 s on 4 vCPUs (AMD EPYC).", "Our DFT code, HSE06 single point with band energies (10 atoms, 3×3×3 k-mesh, bands at 8 k-points): 31 s on 16 vCPUs (AMD EPYC).", "Our DFT code, r²SCAN single point with band energies (10 atoms, 5×5×5 k-mesh, bands at 4 k-points): 15 s on 4 vCPUs (Intel Xeon).", "Our DFT code, r²SCAN DFPT Γ-point phonons, permittivity and Born charges with their ground state (10 atoms, 60 k-points, further k-points of its own for the field's response): 18 s on 16 vCPUs (AMD EPYC).", "pydefect, finite-size charge corrections, 173 runs: 2 to 3 s each on 4 vCPUs, summing to 6.5 min.", "Its runs, timed or not, include those on the perfect crystal, and any on an element, but not those behind its hull of competing phases."]}}